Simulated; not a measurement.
{"formula": "CrPd6Cu5", "space_group": "Cmmm", "property": "relaxed structure and formation energy", "method": {"name": "r²SCAN", "program": "dft", "known_error": "On magnetic metals in our tests, it missed measured formation enthalpies by 0.08 eV per atom and volumes by 2% on average. Its competing phases and elements may have used any of our builds. Put on one zero, their energies agreed within 0.13 meV per atom in nine of ten, but about one magnetic run in fifty ended in another state."}, "notes": ["A learned potential took the relaxation's first steps, and DFT finished it. No distortion of lower symmetry was looked for, except any that an order of spins or orbitals brings, so the crystal may be unstable against one.", "The hull is built from a list of measured and predicted phases of these elements, in the same method. Most of those were relaxed by a learned potential and then loosely by DFT, which in a few left the potential's cell as it was.", "In our tests the cohesive energies of 22 transition metals missed by 0.4 eV per atom on average, and a compound carries its elements' errors in proportion.", "The states at the Fermi level are averaged over about 0.1 eV.", "A label such as Pd1 counts that element's sites, in the structure's order.", "The formation energy is relative to antiferromagnetic bcc Cr, fcc Pd (ferromagnetic in r²SCAN, unlike the real metal; the moments lower that metal by about 10 meV per Pd atom) and fcc Cu.", "Our list of phases has no other structure of this formula, so none was compared.", "r²SCAN puts the magnetic metals Cr, Fe and Co too low in energy beside many of their compounds, so one that has been made can seem unstable, most of all where that element is among its competing phases. In our tests, the formation energies of CoSb, Co₂P, Zr₂Co, HfCo₂, FeGe, FeSi and Cr₃Si lay about 0.1 to 0.2 eV per atom above measured ones, but those of Pt's alloys with Cr or Fe (CrPt₃, FePt, FePt₃ and Fe₃Pt) lay about as far below.", "r²SCAN can give a metal moments that are too large, or that the real one lacks, and can choose the wrong order."], "values": {"formation_energy_eV_per_atom": -0.133, "energy_above_hull_meV_per_atom": 0, "cohesive_energy_eV_per_atom": 4.1, "band_gap_eV": 0.0, "states_at_fermi_level_per_eV_per_atom": 0.44, "unenhanced_sommerfeld_coefficient_mJ_per_K2_per_mol_of_atoms": 1.04, "density_g_per_cm3": 10.38, "volume_Å3_per_atom": 13.44, "magnetic_order": "antiferromagnetic", "kind_of_order_is_decided_in_this_method": true, "net_moment_μB_per_formula_unit": 0.0, "dimensions_of_bonding": 3, "is_polar": false, "nearest_neighbours_Å": {"Pd–Cu": 2.58, "Cr–Pd": 2.6}, "neighbours": {"Cr": "8 Pd (4 at 2.60 and 4 at 2.61 Å) and 6 Cu (4 at 2.99 and 2 at 3.00 Å)", "Pd1": "6 Cu (2 at 2.58, 2 at 2.59 and 2 at 2.61 Å), 2 Cr at 2.61 Å and 6 Pd (1 at 2.96, 4 at 3.00 and 1 at 3.04 Å)", "Pd2": "7 Cu (5 at 2.59 and 2 at 2.60 Å), 1 Cr at 2.60 Å and 6 Pd at 2.98 to 3.02 Å", "Cu1": "8 Pd at 2.59 Å, 4 Cu at 2.99 Å and 2 Cr at 3.00 Å", "Cu2": "8 Pd (2 at 2.59, 4 at 2.60 and 2 at 2.61 Å), 4 Cu (2 at 2.99 and 2 at 3.00 Å) and 2 Cr at 2.99 Å", "Cu3": "8 Pd (2 at 2.58 and 6 at 2.59 Å) and 6 Cu (2 at 2.99 and 4 at 3.00 Å)"}, "lowest_mixture_of_other_formulas": [{"formula": "Pd3Cu4", "space_group": "R-3", "share_of_atoms": 0.729, "formation_energy_eV_per_atom": -0.121, "structure_is_from": "Alexandria"}, {"formula": "Cr3Pd7", "space_group": "C2/m", "share_of_atoms": 0.26, "formation_energy_eV_per_atom": -0.159, "structure_is_from": "Alexandria"}, {"formula": "CrPd", "space_group": "P4/mmm", "share_of_atoms": 0.01, "formation_energy_eV_per_atom": -0.149, "structure_is_by_analogy": true}], "energy_above_that_mixture_meV_per_atom": -2}, "structure": {"cell": {"a": 4.237, "b": 12.677, "c": 6.008}, "sites": [["Cr", "2a", 0, 0, 0], ["Pd", "4l", 0, 0.5, 0.2533], ["Pd", "8n", 0, 0.1672, 0.2514], ["Cu", "2d", 0, 0, 0.5], ["Cu", "4i", 0, 0.3331, 0], ["Cu", "4j", 0, 0.3338, 0.5]], "relaxed_in": "r²SCAN", "before_relaxation": {"source": "a calculated one from the Alexandria database", "space_group": "Cmmm", "cell": {"a": 4.329, "b": 12.959, "c": 5.951}, "sites": [["Cr", "2a", 0, 0, 0], ["Pd", "4l", 0, 0.5, 0.2515], ["Pd", "8n", 0, 0.167, 0.2504], ["Cu", "2d", 0, 0, 0.5], ["Cu", "4i", 0, 0.3336, 0], ["Cu", "4j", 0, 0.3337, 0.5]]}}, "run_times": {"relaxation_and_ground_state": ["The learned potential PET-OMat, first guess at the structure, which DFT may not use (12 atoms): 8 s on 4 vCPUs (AMD EPYC).", "r²SCAN single point, 2 runs (12 atoms, spin-polarised): 16 s (72 k-points) and 26 s (192 k-points, light settings) on 4 vCPUs (AMD EPYC).", "r²SCAN single point, 7 runs (spin-polarised): from 22 s (24 atoms, 96 k-points, light settings) to 64 s (24 atoms, 270 k-points) on 16 vCPUs (AMD EPYC), summing to 3.5 min.", "r²SCAN relaxation (12 atoms, 216 k-points, spin-polarised, 5 steps): 17 s on 16 vCPUs (AMD EPYC).", "r²SCAN single point with band energies (24 atoms, 270 k-points, bands at 186 k-points, spin-polarised): 2.7 min on 16 vCPUs (AMD EPYC).", "Together these used 1.8 vCPU-hours."]}}